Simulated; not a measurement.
{"fragment": "H", "formula": "H", "covered_by": "(MeCp)*, 4 in the cell, or 2.5 a nm²", "abbreviations": {"MeCp": "methylcyclopentadienyl, C6H7"}, "face": "Ru(0001)", "about": "Part of a network of reactions for the thermal atomic layer deposition of Ru on itself. The slab was cut from the crystal at rev-vdW-DF2's lattice (a = 2.711, c = 4.276 Å), and is 6.4 Å thick, with its lowest 50% of atoms held. In rev-vdW-DF2's tests of this slab with Cl, CO and an adatom, a finer k-mesh than the energies' moved an energy of adsorption by up to 0.01 eV (0.5%), a wider cell (where the site was the same) by 0.01 eV (0.6%), and more held layers by 0.07 eV (3.3%), where the percentages are of those energies' mean size.", "method": "Plane-wave PAW DFT in our DFT code. rev-vdW-DF2 made the structures and vibrations, from starts that learned potentials proposed, and r²SCAN+rVV10, optB88-vdW and RPBE are single points on those structures. optB88-vdW is close kin to rev-vdW-DF2, so their agreement shows little. RPBE has no dispersion, so it binds large fragments too weakly, to the slab and to each other. A star marks what is adsorbed. Energies are electronic, with no zero-point energy unless they say so. PET-MAD ran with D3 dispersion. The slab is Ru100, with its lowest 50 atoms held, in a cell of 1.59 nm² by 22.5 Å, with a dipole correction. Its k-mesh is 2×2 shifted for structures and 3×3 shifted for energies, which are extrapolated from a Gaussian smearing of 0.2 eV. Each energy had a search for lower electronic states. rev-vdW-DF2's also tested for a magnet, and the other methods have spin only where it found one. In a bond or a structure the slab's atoms are marked (s) and the layer's (l), and z is from the slab's highest atom under the layer alone. Atoms count as bonded within 1.22 times the sum of their covalent radii plus 0.1 Å, and hollows of different stacking aren't told apart. Wavenumbers are with the slab held still, so by the reduced mass the stretch of a bond to one of its atoms is too low, by up to about half where that atom is much the lighter. The layer is held still too, so the stretch of a heavy atom's bond to one of its light atoms can be several times too low. The layer's copies are spectators, and whatever the equation names is added to them. Every structure has that same count, which stay whole on the slab but are arranged anew, and its energy is taken against the layer alone, as its own search arranged it, which needn't be the lowest way. What is added can squeeze the spectators into the rest of a small cell, which can cost more than on a wide face at this coverage. Only a metal atom that is added, bare or in a complex, may bond to spectators, and not if one of its ligands is their like. Any other bond to one counts as another species, and so as another step. Whether such a layer would form, or last at a process's temperature, isn't tested here.", "the_layer_alone_in_rev-vdW-DF2": {"copies_by_their_bonds": {"C to 1 Ru (×5)": 3, "C to 1 Ru (×4); C to 2 Ru": 1}}, "known_errors": ["Against 9 binding energies of H, O and small molecules on Ru, Rh and Ir, derived from measurements, the mean absolute error was 0.33 eV (29% of the mean size) in rev-vdW-DF2, 0.49 (43%) in r²SCAN+rVV10, 0.33 (29%) in optB88-vdW and 0.29 (25%) in RPBE. In rev-vdW-DF2, all of them were too strong. RPBE's error is mostly that of NH₃ and two alkanes, which it binds too weakly or not at all. In rev-vdW-DF2, 7 differences between them of over 0.2 eV (0.61 on average) were 25% off, and 100% had the right sign. So rev-vdW-DF2 missed our pass mark (0.2 eV and 25%, with differences under 50% off and 85% right in sign). Trends between faces are barely tested. No measured case had a halogen, a precursor or a large ligand, or was on Mo or a compound.", "That check is of clean faces. Among spectators only two values were checked, water's binding among O on Ru and CO's barrier to burning among O on Rh (with 0.44 of a layer, against the measured 0.5), and the mean absolute error was 0.18 eV (20% of the mean size) in rev-vdW-DF2, 0.33 (37%) in r²SCAN+rVV10, 0.18 (21%) in optB88-vdW and 0.27 (30%) in RPBE. These are too few for a pass.", "A lower arrangement may exist. A fragment that is no step's reactant has seldom had such a start.", "Of 161 random states and tops on covered faces, a search twice as long from another seed found one lower by over 0.1 eV for 29 (18%), by 1.12 eV at most, and only a higher one for 25. It found one for 1 of the 2 that had none.", "In 14 random cases with no spin in the narrower cells, VASP's r²SCAN+rVV10 gave the saddles' heights over their two ends within 0.008 eV of this program's on average (1.0% of their mean size), and 0.04 eV at worst."], "search": "The learned potential PET-MAD relaxed 73 starts, and then 32 changes to the lowest. Some were set aside, as a spectator broke up (7 starts); it bonded to a spectator (6 starts). Another learned potential relaxed the lowest again. DFT relaxed 4 of the proposed structures.", "reaction": "0.5 H2(g) → H*", "its_energy_eV": {"covered": {"rev-vdW-DF2": -0.6, "r²SCAN+rVV10": -0.7, "optB88-vdW": -0.53, "RPBE": -0.4, "range": "0.30 eV, 54% of their mean size (0.17 eV without RPBE)", "signs": "agree"}, "clean": {"rev-vdW-DF2": -0.62, "r²SCAN+rVV10": -0.73, "optB88-vdW": -0.56, "RPBE": -0.47}}, "rise_from_the_clean_face_eV": {"rev-vdW-DF2": 0.02, "r²SCAN+rVV10": 0.03, "optB88-vdW": 0.02, "RPBE": 0.07, "range": "0.05 eV, of values near zero (0.01 eV without RPBE)", "signs": "too near zero to tell"}, "in_rev-vdW-DF2": {"bonded": "H to 3 Ru", "bonded_on_the_clean_face": "H to 3 Ru", "bonds_to_the_slab_Å": {"H1–Ru(s)": [1.89, 1.91, 1.93]}, "bader_charge_e": -0.28, "work_function_eV": {"the_layer_alone": 3.59, "with_it": 3.6}, "wavenumbers_cm-1": "742 812 1114", "to_the_nearest_spectators_Å": ["H1–H(l) 2.49", "H1–H(l) 2.57", "H1–H(l) 2.96"], "structure_Å": "H1 0.00 0.00 0.95; Ru(s) 0.02 -1.56 -0.15; Ru(s) -1.34 0.77 -0.13; Ru(s) 1.40 0.77 -0.13; H(l) 0.71 1.43 2.86; H(l) 1.48 -1.40 2.52; H(l) -0.86 -2.23 2.70"}, "notes": ["Some of the clean face's values are from a cell of another width."], "run_times": ["a search for a fragment's layers with the learned potential PET-MAD (217 atoms): 6,153 s on 16 vCPUs (AMD EPYC).", "anneals by molecular dynamics, and relaxations with a learned potential, and not DFT (152 atoms): 63 s on one shared H100.", "relaxations with a learned potential, and not DFT, 2 runs (152 to 153 atoms): 2 s each on one shared H100.", "rev-vdW-DF2 relaxation of a slab in our DFT code, 8 runs (152 to 153 atoms): 315 to 933 s each on 16 vCPUs (AMD EPYC, Intel Xeon).", "rev-vdW-DF2 single point on a slab in our DFT code, with a search for lower electronic states, 4 runs (152 to 153 atoms): 56 to 2,367 s each on 16 vCPUs (AMD EPYC, Intel Xeon).", "a search for a fragment's poses with the learned potential PET-MAD (101 atoms): 45 s on 16 vCPUs (AMD EPYC).", "a search for a fragment's poses among spectators with the learned potential PET-MAD (153 atoms): 614 s on 16 vCPUs (Intel Xeon).", "r²SCAN+rVV10 single point on a slab in our DFT code, with a search for lower electronic states, 2 runs (152 to 153 atoms): 387 to 573 s each on 16 vCPUs (AMD EPYC, Intel Xeon).", "optB88-vdW single point on a slab in our DFT code, with a search for lower electronic states, 2 runs (152 to 153 atoms): 233 to 287 s each on 16 vCPUs (Intel Xeon).", "RPBE single point on a slab in our DFT code, with a search for lower electronic states, 2 runs (152 to 153 atoms): 101 to 204 s each on 16 vCPUs (AMD EPYC, Intel Xeon).", "rev-vdW-DF2 force constants of an adsorbate by finite differences in our DFT code (153 atoms): 194 s on 16 vCPUs (AMD EPYC)."]}